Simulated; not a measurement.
{"formula": "Sr2La4Sn3O2", "space_group": "I4/mmm", "property": "Mössbauer parameters", "of": {"nucleus": "119Sn"}, "method": {"name": "r²SCAN", "program": "dft", "known_error": "In our tests its isomer shifts missed 27 measured ones by 0.12 mm/s on average, and its splittings were typically a quarter off, and too large for tin(II)."}, "notes": ["The parameters are for atoms at rest. Velocities are for the γ ray of 23.87 keV. The splitting has the sign of eQVzz, for the excited level's tabulated quadrupole moment Q of −132 mb (Stone, IAEA, INDC(NDS)-0833, 2021). A site's number counts its element's sites in the structure's order.", "The isomer shift is against CaSnO₃ or SnO₂, from the density at the nucleus by a straight line that is fitted to the measured shifts of 27 sites. How well it ranks similar crystals hasn't been tested.", "Spin–orbit coupling is left out, which can move the gradients at and beside Sn. In our tests it moved some heavy elements' by next to nothing, and Bi's in Bi₂Se₃ by over half."], "caution": "Some of these results are doubtful; see the notes after them.", "values": {"sites": {"Sn1": {"isomer_shift_mm_per_s": 1.89, "quadrupole_splitting_mm_per_s": null}, "Sn2": {"isomer_shift_mm_per_s": 1.87, "quadrupole_splitting_mm_per_s": -0.16, "Vzz_1e21_V_per_m2": 1.95, "asymmetry": 0, "Vzz_axis": "along c (towards a neighbouring Sr)"}}, "mean_isomer_shift_mm_per_s": 1.88}, "structure": {"cell": {"a": 5.01, "c": 26.35}, "sites": [["Sr", "4e", 0, 0, 0.3013], ["La", "8g", 0, 0.5, 0.0858], ["Sn", "2a", 0, 0, 0], ["Sn", "4e", 0, 0, 0.1707], ["O", "4e", 0, 0, 0.4021]], "relaxed_in": "r²SCAN", "starting_structure": "a calculated one from the Alexandria database"}, "ground_state": {"method": "r²SCAN", "program": "dft", "energy_above_hull_meV_per_atom": 44, "magnetic_order": "none"}, "notes_on_the_results": {"notes": ["At Sn1 the quadrupole splitting comes out as 0.10 mm/s in size. That isn't given as a value, since a coarser mesh of k-points changes it by 0.06 mm/s.", "At Sn2, a coarser mesh of k-points changes the quadrupole splitting by 0.04 mm/s.", "By Löwdin's projections, Sn2's valence shell holds 1.37 s and 3.26 p electrons, of which the p orbital along the axis of Vzz holds 1.05 electrons, and the two across it 1.10 each on average. These counts move charge from anions to cations, so they compare only between sites with like neighbours, and to about 0.03 electron. In our tests an imbalance of under 0.2 electron followed the gradient poorly. In a few test crystals an s electron was worth about +3.6 mm/s of shift, and a p electron −0.4."]}, "run_times": {"this_property": ["r²SCAN single point with electric field gradients (11 atoms, 675 k-points): 14 s on 16 vCPUs (AMD EPYC).", "r²SCAN single point with electric field gradients (11 atoms, 288 k-points): 26 s on 4 vCPUs (AMD EPYC).", "r²SCAN single point (11 atoms, 288 k-points): 34 s on 4 vCPUs (AMD EPYC).", "Together these used 7.7 vCPU-minutes."]}}